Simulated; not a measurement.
{"material": "amorphous Sb₃₃In₁₁Se₅₆", "family": "infrared chalcogenide glasses", "design": {"base": "Se", "second": "Sb", "second_percent": 33, "third": "In", "third_percent": 11, "fourth": null, "fourth_percent": 0}, "nominal_atomic_percent": {"In": 11.0, "Sb": 33.0, "Se": 56.0}, "method": "A learned potential (a NEP) cooled 6 melts of about 100 atoms (starting temperature 1200 K) at 0.7 to 6.3 K/ps, under 0.3 GPa, and another, PET-MAD, annealed them. r²SCAN+rVV10 then relaxed each glass's atoms and volume at 0 K. The melts were cooled under a load, which was chosen to bring six trial glasses near their measured densities. So fast a quench leaves more disorder than a real glass has, and the composition may really crystallise or unmix. VASP then calculated the cells in r²SCAN+rVV10 at one k-point, without spin. A cell counts as relaxed if no force is over 0.15 eV/Å. A learned potential proposes how the ions follow a strain or a field, and directions in which it slides are pinned. That can leave one cell's modulus a fifth too high. The moduli are Voigt's averages, an upper bound. Neighbours are counted within 0.4 Å of the sum of their covalent radii but not across four-membered rings, and their means are over the atoms. The mean bond length averages each kind of bond's median. The formation energy is from the elements' crystals and molecules, whose runs had their own cutoff and k-meshes, with no correction. The electrons' responses are plain r²SCAN's. The spectrum is of independent electrons on a finer mesh, with the empty bands raised by HSE06's shift. Tauc's line is fitted where α is 100,000 to 400,000 per cm. The index is at 1550 nm, from that spectrum alone. The index leaves out the defects' absorption, below the Tauc gap or under 0.25 eV in r²SCAN. A nearly gapless cell's index can be a fifth from the others'.", "check_against_measurements": {"summary": "Against measurements on chalcogenide films and glasses, this method's mean error, and its root-mean-square error in a change, were: density 3% low and 4% (32 cases, and 1 with no value); Young's modulus 14% low and 20% (32 cases); index 7% high and 11% (18 cases); dielectric constant κ 4% high and 24% (8 cases, and 2 with no value); Tauc gap 22% low and 29% (27 cases). Over amorphous materials of all sorts, they were 1% high and 2% for 50 bond lengths, and 1% high and 13% for 53 coordination numbers. Between like materials the Tauc gap did no better than predicting no change. There were too few cases to judge dielectric constant κ. No formation energy or thermal conductivity was compared.", "properties": {"density": {"bar": "met", "least_change_taken_as_resolved": "10%"}, "Young's modulus": {"bar": "missed, with an error in a change of 20%, against a bar of 13% and 44% for predicting no change", "least_change_taken_as_resolved": "22%"}, "refractive index": {"bar": "missed, with an error in a change of 11%, against a bar of 3.5% and 22% for predicting no change", "least_change_taken_as_resolved": "13%"}, "mean bond length": {"bar": "missed, with an error in a change of 2.7% among films, against a bar of 2% and 22% for predicting no change", "least_change_taken_as_resolved": "4%"}, "mean coordination number": {"bar": "missed, with an error in a change of 13% (15% among films), against a bar of 10% and 69% for predicting no change", "least_change_taken_as_resolved": "17%"}}, "failed": {"Tauc gap, between like materials": "an error in a change of 29%, against a bar of 9% and 24% for predicting no change"}}, "remarks": ["Tauc's line is fitted to the cells' mean r²SCAN spectrum of independent electrons, raised by that much, where α is 100,000 to 400,000 cm⁻¹."], "caution": "Some of these results are doubtful; see the notes after them.", "density_g_per_cm3": {"mean": 5.399, "standard_error": 0.018, "cells": 6}, "youngs_modulus_gpa": {"mean": 24.383, "standard_error": 1.351, "cells": 6}, "refractive_index": {"mean": 3.496, "standard_error": 0.021, "cells": 4}, "static_dielectric_constant": {"mean": 34.983, "standard_error": 2.989, "cells": 4}, "tauc_gap_ev": {"mean": 1.143, "standard_error": 0.03, "cells": 4}, "mean_coordination": {"mean": 2.943, "standard_error": 0.042, "cells": 6}, "mean_bond_length_angstrom": {"mean": 2.693, "standard_error": 0.003, "cells": 6}, "formation_energy_ev_per_atom": {"mean": -0.27, "standard_error": 0.004, "cells": 6}, "reuss_lower_bound_on_youngs_modulus_gpa": 21.702, "neighbours": {"In": {"Sb": {"number": 0.076, "median_distance_angstrom": 2.853}, "Se": {"number": 4.53, "median_distance_angstrom": 2.718}}, "Sb": {"In": {"number": 0.025, "median_distance_angstrom": 2.853}, "Sb": {"number": 0.515, "median_distance_angstrom": 2.93}, "Se": {"number": 2.667, "median_distance_angstrom": 2.654}}, "Se": {"In": {"number": 0.89, "median_distance_angstrom": 2.718}, "Sb": {"number": 1.571, "median_distance_angstrom": 2.654}}}, "spectrum": {"note": "Near and below the gap it includes the defect states that so fast a quench leaves.", "photon_energy_ev": [0.1, 0.6, 1.1, 1.6, 2.1, 2.6, 3.1, 3.6, 4.1], "epsilon_2": [0.0, 1.436, 1.115, 3.816, 7.718, 11.891, 14.068, 14.168, 13.459]}, "notes_on_the_results": {"remarks": ["4 of the 6 melts showed Bragg peaks at first, and ended amorphous only when cooled again, faster.", "Cell 1's response to a field is kept, but is doubtful. Its gap in r²SCAN is under 0.25 eV on the spectrum's finer mesh, and defect levels often inflate such a cell's ε∞, which here is 13.2.", "Where a cell's gap on that mesh is over 0.25 eV, ε∞ is 11.0, 11.6, 11.7.", "HSE06's highest filled and lowest empty levels at Γ, which may be a defect's, lie 0.75, 1.25, 1.20, 0.96 eV apart in the cells. It puts the six levels on each side of the gap 0.35 eV further apart, on average, than r²SCAN does.", "The cells' own indices are 3.483, 3.446, 3.507, 3.546, and those cells' mean density is 5.404 g/cm³."]}, "run_times": ["melt and quench on a learned NEP in LAMMPS, and an anneal on PET-MAD-S 1.6, 6 runs (100 atoms): 1,189 to 2,197 s each on 4 vCPUs (AMD EPYC).", "r²SCAN+rVV10 relaxation in VASP, 6 runs (100 atoms): 815 to 1,706 s each on 16 vCPUs (AMD EPYC, Intel Xeon).", "r²SCAN response to a field in VASP, 4 runs (100 atoms): 2,097 to 3,940 s each on 16 vCPUs (AMD EPYC).", "r²SCAN+rVV10 force constants in VASP, 4 runs (100 atoms): 498 to 772 s each on 16 vCPUs (AMD EPYC).", "r²SCAN+rVV10 elastic constants in VASP, 6 runs (100 atoms): 589 to 1,588 s each on 16 vCPUs (AMD EPYC, Intel Xeon).", "HSE06 levels in VASP, 4 runs (100 atoms): 148 to 294 s each on 16 vCPUs (AMD EPYC, Intel Xeon).", "r²SCAN optical spectrum in VASP, 4 runs (100 atoms): 462 to 715 s each on 16 vCPUs (AMD EPYC)."]}